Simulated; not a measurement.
{"series": "Wet etching of Al(NH₂)₂(NH₃)–NHAl(NH₂)₂(NH₃), with 3 further water molecules", "what_changes": "the etchant", "about": "These values are gathered from the members' own records, and the series may have further members that aren't given here. A pair of members is compared in the methods that have both. The methods disagree on it if two put it in opposite orders, each by more than any stated margin, and it's otherwise too close to tell if one is within that margin. Signs are counted likewise. A percentage is null where the mean size is within the margin. Agreement between methods doesn't show that they're right.", "quantities": [{"quantity": "the free-energy barrier at 25 °C, in kJ/mol, as the largest rise from the separate reactants, their complex or an intermediate", "methods_and_checks": ["Each cluster is a free molecule, whose name gives the bond that breaks after a dash, or as atoms 1 and 2 of its SMILES, and one step's rate isn't a film's etch rate. The functionals' values are def2-TZVPD single points by PySCF 2.15.1, in SMD water unless another continuum is named, on B3LYP-D4's structures, which a learned potential proposed, and with B3LYP-D4's vibrations. Any CCSD(T) is Psi4 1.11's DLPNO, with MP2's correction to the basis limit and ωB97M-V's solvation. The separate reactants are the cluster alone, and the etchant with its waters, each at 1 mol/L but for water, which is pure. Every method's barrier is along the path whose top is the lowest found by ωB97M-V, though it may start from a minimum beside that path, and every method's highest free energy is on that same path, which needn't be the lowest by the other methods. These calculations missed their check against measurements. ωB97M-V's barriers are 13 kJ/mol (17%) off on average for molecules in water, and order 49 of 53 clearly different pairs rightly, but its differences are about as far off as the measured ones are large. Against films' etch rates it's 27 kJ/mol (30%) off for Si, Ge and their compounds, and 44 (54%) too low for metals' oxides. It orders only 24 of 35 clear pairs of films rightly, and wrongly makes nitride faster than silica in dilute HF, and Ge slower than Si in H₂O₂.", "A metal starts with at most four neighbours here, fewer than it has in many solids, and so may react far more easily than its film. Its levels include its uptake of water, which is taken to be fast, so they aren't like for like with a nonmetal's. It can take up only the case's own few waters, which it shares with any second metal, so it may still have too few.", {"for": ["OH⁻", "H₃O⁺ (hydrolysis)"], "about": "Water's own path also runs in such a bath, so a barrier above water's doesn't mean that this etchant slows the step."}, {"for": ["HF with H₃O⁺", "HCl"], "about": "The etchant's parts start together, and the cost of bringing them together from a dilute bath is left out."}], "members": [{"member": "water", "note": "Hydrolysis. The cluster's form has NH₂(Al) and NH₂(Al)(Al) in place of the named form's NH(Al)(Al) and NH₃(Al), since none was found that is clearly lower by ωB97M-V.", "ωB97M-V": 33.1, "PBE0-D3(BJ)": 32.4, "r²SCAN-D4": 33.5, "LC-ωPBE-D3(BJ)": 35.5, "ωB97M-V in C-PCM": 31.5}, {"member": "OH⁻", "note": "Hydrolysis. The cluster's form has NH₂(Al) and NH₂(Al)(Al) in place of the named form's NH(Al)(Al) and NH₃(Al), since none was found that is clearly lower by ωB97M-V. Its record lists a doubt.", "ωB97M-V": 36.0, "PBE0-D3(BJ)": 34.2, "r²SCAN-D4": 33.3, "LC-ωPBE-D3(BJ)": 38.1, "ωB97M-V in C-PCM": 35.7}, {"member": "H₃O⁺ (hydrolysis)", "note": "Hydrolysis. The cluster's form has NH₂(Al) and NH₂(Al)(Al) in place of the named form's NH(Al)(Al) and NH₃(Al), since none was found that is clearly lower by ωB97M-V.", "ωB97M-V": 53.8, "PBE0-D3(BJ)": 52.5, "r²SCAN-D4": 52.6, "LC-ωPBE-D3(BJ)": 57.4, "ωB97M-V in C-PCM": 50.3}, {"member": "HF", "note": "Binding first. The cluster's form has NH₂(Al) and NH₂(Al)(Al) in place of the named form's NH(Al)(Al) and NH₃(Al), since none was found that is clearly lower by ωB97M-V.", "ωB97M-V": 45.7, "PBE0-D3(BJ)": 50.7, "r²SCAN-D4": 46.4, "LC-ωPBE-D3(BJ)": 49.8, "ωB97M-V in C-PCM": 52.5}, {"member": "F⁻", "note": "Binding first. The cluster's form has NH₂(Al) and NH₂(Al)(Al) in place of the named form's NH(Al)(Al) and NH₃(Al), since none was found that is clearly lower by ωB97M-V. Its record lists a doubt.", "ωB97M-V": 63.2, "PBE0-D3(BJ)": 62.3, "r²SCAN-D4": 63.8, "LC-ωPBE-D3(BJ)": 62.9, "ωB97M-V in C-PCM": 67.0}, {"member": "HF₂⁻", "note": "Binding first. The cluster's form has NH₂(Al) and NH₂(Al)(Al) in place of the named form's NH(Al)(Al) and NH₃(Al), since none was found that is clearly lower by ωB97M-V.", "ωB97M-V": 43.7, "PBE0-D3(BJ)": 46.9, "r²SCAN-D4": 45.3, "LC-ωPBE-D3(BJ)": 48.3, "ωB97M-V in C-PCM": 44.9}, {"member": "HF with H₃O⁺", "note": "Binding first. Its zero leaves out the coming together of HF and H₃O⁺ from a dilute bath, whose free energy is +21 kJ/mol by ωB97M-V at 1 mol/L, from three waters round each. The cluster's form has NH₂(Al) and NH₂(Al)(Al) in place of the named form's NH(Al)(Al) and NH₃(Al), since none was found that is clearly lower by ωB97M-V.", "ωB97M-V": 73.0, "PBE0-D3(BJ)": 70.5, "r²SCAN-D4": 70.3, "LC-ωPBE-D3(BJ)": 78.6, "ωB97M-V in C-PCM": 74.1}, {"member": "H₃PO₄", "note": "Binding first. The cluster's form has NH₂(Al) and NH₂(Al)(Al) in place of the named form's NH(Al)(Al) and NH₃(Al), since none was found that is clearly lower by ωB97M-V.", "ωB97M-V": 58.8, "PBE0-D3(BJ)": 50.7, "r²SCAN-D4": 59.5, "LC-ωPBE-D3(BJ)": 61.9, "ωB97M-V in C-PCM": 47.4}, {"member": "HCl", "note": "Direct. Its zero leaves out the coming together of Cl⁻ and H₃O⁺ from a dilute bath, whose free energy is +22 kJ/mol by ωB97M-V at 1 mol/L, from three waters round each. The cluster's form has NH₂(Al) and NH₂(Al)(Al) in place of the named form's NH(Al)(Al) and NH₃(Al), since none was found that is clearly lower by ωB97M-V.", "ωB97M-V": 101.1, "PBE0-D3(BJ)": 107.2, "r²SCAN-D4": 103.7, "LC-ωPBE-D3(BJ)": 105.6, "ωB97M-V in C-PCM": 105.8}, {"member": "H₂O₂, keeping its O–O bond", "note": "Binding first. The cluster's form has NH₂(Al) and NH₂(Al)(Al) in place of the named form's NH(Al)(Al) and NH₃(Al), since none was found that is clearly lower by ωB97M-V.", "ωB97M-V": 53.1, "PBE0-D3(BJ)": 50.5, "r²SCAN-D4": 54.3, "LC-ωPBE-D3(BJ)": 56.5, "ωB97M-V in C-PCM": 42.0}], "agreement": {"margin": 4.0, "all methods": {"on_each_member's_sign": {"agree": 10, "disagree": 0}, "on_each_pair's_order": {"agree": 34, "disagree": 2, "too_close_to_tell": 9}}, "PBE0-D3(BJ) against ωB97M-V": {"on_each_member's_sign": {"agree": 10, "disagree": 0}, "on_each_pair's_order": {"agree": 35, "disagree": 0, "too_close_to_tell": 10}, "mean_difference": -0.36, "mean_absolute_difference_as_percent_of_the_mean_size": 5.7, "mean_absolute_difference_in_changes_between_members_as_percent_of_their_mean_size": 21.1}, "r²SCAN-D4 against ωB97M-V": {"on_each_member's_sign": {"agree": 10, "disagree": 0}, "on_each_pair's_order": {"agree": 42, "disagree": 0, "too_close_to_tell": 3}, "mean_difference": 0.12, "mean_absolute_difference_as_percent_of_the_mean_size": 2.6, "mean_absolute_difference_in_changes_between_members_as_percent_of_their_mean_size": 9.0}, "LC-ωPBE-D3(BJ) against ωB97M-V": {"on_each_member's_sign": {"agree": 10, "disagree": 0}, "on_each_pair's_order": {"agree": 41, "disagree": 0, "too_close_to_tell": 4}, "mean_difference": 3.31, "mean_absolute_difference_as_percent_of_the_mean_size": 6.0, "mean_absolute_difference_in_changes_between_members_as_percent_of_their_mean_size": 8.4}, "ωB97M-V in C-PCM against ωB97M-V": {"on_each_member's_sign": {"agree": 10, "disagree": 0}, "on_each_pair's_order": {"agree": 36, "disagree": 2, "too_close_to_tell": 7}, "mean_difference": -1.03, "mean_absolute_difference_as_percent_of_the_mean_size": 8.1, "mean_absolute_difference_in_changes_between_members_as_percent_of_their_mean_size": 31.8}}}, {"quantity": "the path's highest free energy above the separate reactants at 25 °C, in kJ/mol", "methods_and_checks": ["Each cluster is a free molecule, whose name gives the bond that breaks after a dash, or as atoms 1 and 2 of its SMILES, and one step's rate isn't a film's etch rate. The functionals' values are def2-TZVPD single points by PySCF 2.15.1, in SMD water unless another continuum is named, on B3LYP-D4's structures, which a learned potential proposed, and with B3LYP-D4's vibrations. Any CCSD(T) is Psi4 1.11's DLPNO, with MP2's correction to the basis limit and ωB97M-V's solvation. The separate reactants are the cluster alone, and the etchant with its waters, each at 1 mol/L but for water, which is pure. Every method's barrier is along the path whose top is the lowest found by ωB97M-V, though it may start from a minimum beside that path, and every method's highest free energy is on that same path, which needn't be the lowest by the other methods. These calculations missed their check against measurements. ωB97M-V's barriers are 13 kJ/mol (17%) off on average for molecules in water, and order 49 of 53 clearly different pairs rightly, but its differences are about as far off as the measured ones are large. Against films' etch rates it's 27 kJ/mol (30%) off for Si, Ge and their compounds, and 44 (54%) too low for metals' oxides. It orders only 24 of 35 clear pairs of films rightly, and wrongly makes nitride faster than silica in dilute HF, and Ge slower than Si in H₂O₂.", "A metal starts with at most four neighbours here, fewer than it has in many solids, and so may react far more easily than its film. Its levels include its uptake of water, which is taken to be fast, so they aren't like for like with a nonmetal's. It can take up only the case's own few waters, which it shares with any second metal, so it may still have too few.", {"for": ["OH⁻", "H₃O⁺ (hydrolysis)"], "about": "Water's own path also runs in such a bath, so a barrier above water's doesn't mean that this etchant slows the step."}, {"for": ["HF with H₃O⁺", "HCl"], "about": "The etchant's parts start together, and the cost of bringing them together from a dilute bath is left out."}], "members": [{"member": "water", "ωB97M-V": -172.1, "PBE0-D3(BJ)": -153.8, "r²SCAN-D4": -176.6, "LC-ωPBE-D3(BJ)": -171.4, "ωB97M-V in C-PCM": -138.0}, {"member": "OH⁻", "ωB97M-V": -92.1, "PBE0-D3(BJ)": -76.3, "r²SCAN-D4": -94.7, "LC-ωPBE-D3(BJ)": -83.6, "ωB97M-V in C-PCM": -66.6}, {"member": "H₃O⁺ (hydrolysis)", "ωB97M-V": -310.9, "PBE0-D3(BJ)": -294.5, "r²SCAN-D4": -315.4, "LC-ωPBE-D3(BJ)": -314.0, "ωB97M-V in C-PCM": -296.5}, {"member": "HF", "ωB97M-V": -218.2, "PBE0-D3(BJ)": -198.5, "r²SCAN-D4": -220.2, "LC-ωPBE-D3(BJ)": -218.5, "ωB97M-V in C-PCM": -186.8}, {"member": "F⁻", "ωB97M-V": -61.1, "PBE0-D3(BJ)": -48.6, "r²SCAN-D4": -65.4, "LC-ωPBE-D3(BJ)": -58.4, "ωB97M-V in C-PCM": -40.6}, {"member": "HF₂⁻", "ωB97M-V": -161.4, "PBE0-D3(BJ)": -135.7, "r²SCAN-D4": -165.3, "LC-ωPBE-D3(BJ)": -151.0, "ωB97M-V in C-PCM": -132.8}, {"member": "HF with H₃O⁺", "ωB97M-V": -384.9, "PBE0-D3(BJ)": -364.7, "r²SCAN-D4": -385.1, "LC-ωPBE-D3(BJ)": -385.2, "ωB97M-V in C-PCM": -375.7}, {"member": "H₃PO₄", "ωB97M-V": -323.2, "PBE0-D3(BJ)": -316.2, "r²SCAN-D4": -332.0, "LC-ωPBE-D3(BJ)": -338.0, "ωB97M-V in C-PCM": -284.0}, {"member": "HCl", "ωB97M-V": -217.6, "PBE0-D3(BJ)": -196.7, "r²SCAN-D4": -210.4, "LC-ωPBE-D3(BJ)": -218.7, "ωB97M-V in C-PCM": -203.9}, {"member": "H₂O₂, keeping its O–O bond", "ωB97M-V": -182.9, "PBE0-D3(BJ)": -174.8, "r²SCAN-D4": -198.1, "LC-ωPBE-D3(BJ)": -189.0, "ωB97M-V in C-PCM": -150.2}], "agreement": {"margin": 4.0, "all methods": {"on_each_member's_sign": {"agree": 10, "disagree": 0}, "on_each_pair's_order": {"agree": 43, "disagree": 2}}, "PBE0-D3(BJ) against ωB97M-V": {"on_each_member's_sign": {"agree": 10, "disagree": 0}, "on_each_pair's_order": {"agree": 44, "disagree": 0, "too_close_to_tell": 1}, "mean_difference": 16.5, "mean_absolute_difference_as_percent_of_the_mean_size": 7.7, "mean_absolute_difference_in_changes_between_members_as_percent_of_their_mean_size": 5.7}, "r²SCAN-D4 against ωB97M-V": {"on_each_member's_sign": {"agree": 10, "disagree": 0}, "on_each_pair's_order": {"agree": 44, "disagree": 0, "too_close_to_tell": 1}, "mean_difference": -3.88, "mean_absolute_difference_as_percent_of_the_mean_size": 2.5, "mean_absolute_difference_in_changes_between_members_as_percent_of_their_mean_size": 5.1}, "LC-ωPBE-D3(BJ) against ωB97M-V": {"on_each_member's_sign": {"agree": 10, "disagree": 0}, "on_each_pair's_order": {"agree": 44, "disagree": 0, "too_close_to_tell": 1}, "mean_difference": -0.34, "mean_absolute_difference_as_percent_of_the_mean_size": 2.3, "mean_absolute_difference_in_changes_between_members_as_percent_of_their_mean_size": 6.7}, "ωB97M-V in C-PCM against ωB97M-V": {"on_each_member's_sign": {"agree": 10, "disagree": 0}, "on_each_pair's_order": {"agree": 43, "disagree": 1, "too_close_to_tell": 1}, "mean_difference": 24.9, "mean_absolute_difference_as_percent_of_the_mean_size": 11.7, "mean_absolute_difference_in_changes_between_members_as_percent_of_their_mean_size": 9.9}}}, {"quantity": "the free energy of the whole reaction with the neutral reagent, between separate molecules with no explicit water at 25 °C, in kJ/mol", "methods_and_checks": ["Each cluster is a free molecule, whose name gives the bond that breaks after a dash, or as atoms 1 and 2 of its SMILES, and one step's rate isn't a film's etch rate. The functionals' values are def2-TZVPD single points by PySCF 2.15.1, in SMD water unless another continuum is named, on B3LYP-D4's structures, which a learned potential proposed, and with B3LYP-D4's vibrations. Any CCSD(T) is Psi4 1.11's DLPNO, with MP2's correction to the basis limit and ωB97M-V's solvation. The separate reactants are the cluster alone, and the etchant with its waters, each at 1 mol/L but for water, which is pure.", "Against eight measured equilibria, ωB97M-V's net reactions are 28 kJ/mol (109%) too favourable for the four in which HF replaces a borate's OH, and 6 (47%) off on average for the rest.", {"for": ["HF"], "about": "Against the NBS tables (Wagman et al., J. Phys. Chem. Ref. Data 11, Suppl. 2, 1982), ωB97M-V in SMD hydrates a lone HF 14 kJ/mol (43%) too weakly, and a water 4 kJ/mol (16%) too strongly, which by itself makes the side with HF too high."}], "members": [{"member": "water", "note": "The form of [NH2][Al]([NH2])(<-[NH3])[NH][Al]([NH2])([NH2])<-[NH3] that is used has NH₂(Al) and NH₂(Al)(Al) in place of the named form's NH(Al)(Al) and NH₃(Al), since none was found that is clearly lower by ωB97M-V.", "ωB97M-V": -51.1, "PBE0-D3(BJ)": -41.9, "r²SCAN-D4": -48.8, "LC-ωPBE-D3(BJ)": -45.2, "CCSD(T)": -53.3, "ωB97M-V in C-PCM": -51.4}, {"member": "HF", "note": "The form of [NH2][Al]([NH2])(<-[NH3])[NH][Al]([NH2])([NH2])<-[NH3] that is used has NH₂(Al) and NH₂(Al)(Al) in place of the named form's NH(Al)(Al) and NH₃(Al), since none was found that is clearly lower by ωB97M-V.", "ωB97M-V": -115.7, "PBE0-D3(BJ)": -105.7, "r²SCAN-D4": -115.0, "LC-ωPBE-D3(BJ)": -110.7, "CCSD(T)": -118.2, "ωB97M-V in C-PCM": -116.4}, {"member": "H₃PO₄", "note": "The form of [NH2][Al]([NH2])(<-[NH3])[NH][Al]([NH2])([NH2])<-[NH3] that is used has NH₂(Al) and NH₂(Al)(Al) in place of the named form's NH(Al)(Al) and NH₃(Al), since none was found that is clearly lower by ωB97M-V. The form of [NH2][Al]([NH2])(<-[NH3])[O]P(=O)(O)O that is used has NH₃(Al) and O(P) in place of the named form's NH₂(Al) and OH(P), since none was found that is clearly lower by ωB97M-V.", "ωB97M-V": -157.6, "PBE0-D3(BJ)": -154.2, "r²SCAN-D4": -158.4, "LC-ωPBE-D3(BJ)": -161.6, "CCSD(T)": -160.7, "ωB97M-V in C-PCM": -138.7}, {"member": "HCl", "note": "The form of [NH2][Al]([NH2])(<-[NH3])[NH][Al]([NH2])([NH2])<-[NH3] that is used has NH₂(Al) and NH₂(Al)(Al) in place of the named form's NH(Al)(Al) and NH₃(Al), since none was found that is clearly lower by ωB97M-V.", "ωB97M-V": -100.2, "PBE0-D3(BJ)": -95.5, "r²SCAN-D4": -97.3, "LC-ωPBE-D3(BJ)": -96.6, "CCSD(T)": -102.6, "ωB97M-V in C-PCM": -100.0}, {"member": "H₂O₂, keeping its O–O bond", "note": "The form of [NH2][Al]([NH2])(<-[NH3])[NH][Al]([NH2])([NH2])<-[NH3] that is used has NH₂(Al) and NH₂(Al)(Al) in place of the named form's NH(Al)(Al) and NH₃(Al), since none was found that is clearly lower by ωB97M-V.", "ωB97M-V": -46.4, "PBE0-D3(BJ)": -35.7, "r²SCAN-D4": -45.3, "LC-ωPBE-D3(BJ)": -39.2, "CCSD(T)": -49.4, "ωB97M-V in C-PCM": -46.5}], "agreement": {"margin": 4.0, "all methods": {"on_each_member's_sign": {"agree": 5, "disagree": 0}, "on_each_pair's_order": {"agree": 9, "disagree": 0, "too_close_to_tell": 1}}, "PBE0-D3(BJ) against ωB97M-V": {"on_each_member's_sign": {"agree": 5, "disagree": 0}, "on_each_pair's_order": {"agree": 10, "disagree": 0}, "mean_difference": 7.6, "mean_absolute_difference_as_percent_of_the_mean_size": 8.1, "mean_absolute_difference_in_changes_between_members_as_percent_of_their_mean_size": 6.9}, "r²SCAN-D4 against ωB97M-V": {"on_each_member's_sign": {"agree": 5, "disagree": 0}, "on_each_pair's_order": {"agree": 9, "disagree": 0, "too_close_to_tell": 1}, "mean_difference": 1.24, "mean_absolute_difference_as_percent_of_the_mean_size": 1.7, "mean_absolute_difference_in_changes_between_members_as_percent_of_their_mean_size": 3.1}, "LC-ωPBE-D3(BJ) against ωB97M-V": {"on_each_member's_sign": {"agree": 5, "disagree": 0}, "on_each_pair's_order": {"agree": 10, "disagree": 0}, "mean_difference": 3.54, "mean_absolute_difference_as_percent_of_the_mean_size": 5.5, "mean_absolute_difference_in_changes_between_members_as_percent_of_their_mean_size": 8.6}, "CCSD(T) against ωB97M-V": {"on_each_member's_sign": {"agree": 5, "disagree": 0}, "on_each_pair's_order": {"agree": 9, "disagree": 0, "too_close_to_tell": 1}, "mean_difference": -2.64, "mean_absolute_difference_as_percent_of_the_mean_size": 2.8, "mean_absolute_difference_in_changes_between_members_as_percent_of_their_mean_size": 0.8}, "ωB97M-V in C-PCM against ωB97M-V": {"on_each_member's_sign": {"agree": 5, "disagree": 0}, "on_each_pair's_order": {"agree": 10, "disagree": 0}, "mean_difference": 3.6, "mean_absolute_difference_as_percent_of_the_mean_size": 4.3, "mean_absolute_difference_in_changes_between_members_as_percent_of_their_mean_size": 13.8}}}]}